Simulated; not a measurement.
{"formula": "Fe2PdI8", "space_group": "C2/m", "property": "magnetic ground state among collinear orders", "method": {"name": "r²SCAN+U+rVV10 (U = 2.5 eV on Fe)", "program": "dft", "known_error": "On oxides and halides with a U in our tests, it told rightly whether a magnet has a net moment or is an antiferromagnet in 158 of 184, missed measured ordered moments by 0.3 μB on average, and gave an order to 10 of 11 that really have none."}, "notes": ["The moments are spins alone, and a site's is that within a sphere whose radius is about 0.4 of its atom's shortest bond.", "A label such as I1 counts that element's sites, in the structure's order.", "The values with spin–orbit coupling rest on a further run, with no atom moved and the spins started along c. All the others leave it out.", "In our tests on five chlorides and bromides, the gap in r²SCAN with a U was up to 1.5 eV too narrow."], "caution": "Some of these results are doubtful; see the notes after them.", "values": {"magnetic_order": "antiferromagnetic", "kind_of_order_is_decided_in_this_method": true, "net_moment_μB_per_formula_unit": 0.0, "site_moments_μB": {"Fe": [3.78, -3.78], "I1": [0.13, -0.13], "I2": [0.14, -0.14], "I3": [0.1, -0.1]}, "with_spin_orbit": {"sizes_of_spin_moments_μB": {"Fe": 3.76}}, "without_it_on_the_same_k_points": {"sizes_of_spin_moments_μB": {"Fe": 3.78}}, "list_of_orders": [{"order": "the ground state's order (spins opposed in none of the Fe–Fe pairs at 4.94 Å, all at 6.18 Å and all at 6.82 Å)", "energy_meV_per_magnetic_atom": -23}, {"order": "spins opposed in half of the Fe–Fe pairs at 4.94 Å, none at 6.18 Å and half at 6.82 Å", "energy_meV_per_magnetic_atom": -22}, {"order": "spins opposed in all of the Fe–Fe pairs at 4.94 Å, all at 6.18 Å and all at 6.82 Å", "energy_meV_per_magnetic_atom": -21}, {"order": "spins opposed in all of the Fe–Fe pairs at 4.94 Å, none at 6.18 Å and all at 6.82 Å", "energy_meV_per_magnetic_atom": -19.8}, {"order": "parallel spins", "energy_meV_per_magnetic_atom": 0}]}, "structure": {"cell": {"a": 13.579, "b": 8.347, "c": 7.487, "beta": 94.78}, "sites": [["Fe", "4i", 0.203, 0, 0.3388], ["Pd", "2a", 0, 0, 0], ["I", "4i", 0.1559, 0, 0.657], ["I", "4i", 0.3854, 0, 0.3195], ["I", "8j", 0.1155, 0.2291, 0.1472]], "relaxed_in": "r²SCAN+U+rVV10 (U = 2.5 eV on Fe)", "starting_structure": "a calculated one, made by putting other elements into a structure from the Materials Project or the Crystallography Open Database and relaxing it with the learned potential PET-OMat"}, "ground_state": {"method": "r²SCAN+U+rVV10", "program": "dft", "energy_above_hull_meV_per_atom": 95}, "notes_on_the_results": {"notes": ["By their coarse meshes of k-points, the list's energies can be several meV off.", "The crystal's relaxation moved far from the starting structure.", "Spins are parallel out to 4.94 Å, and opposed in all of the Fe–Fe pairs at 6.20 Å and in all at 6.77 Å.", "This is the lowest state found from 18 collinear starts. The list's distances and energies, per Fe, are from rougher runs with fewer k-points, on the structure relaxed from parallel spins. With the two compared states relaxed and with the full k-points, this state lies 24 meV per Fe below parallel spins. The list leaves out further states, from −18.3 up."]}}